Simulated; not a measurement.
{"formula": "TlCuS2", "space_group": "I-42d", "property": "surface energy and work function", "of": {"face": "(0 0 1)", "terminations": ["half a plane of TlCu, with 2 S at 1.41 Å beneath it as cut", "half a plane of TlCu, with 2 S at 1.41 Å beneath it as cut"]}, "method": {"name": "r²SCAN on a slab", "program": "dft", "known_error": "In our r²SCAN tests, work functions were 0.2 eV too low on average and up to 0.7 (37 faces of 16 crystals), and five elements' mean surface energies within 21% of measurement; compounds' are untested."}, "notes": ["The surface stress is rough: in our test on one face of a metal, it went from 0.8 to 1.9 N/m with the mesh and the thickness.", "The cut leaves half of one plane on each side, and a face that ends in a whole plane can have very different values.", "The cut breaks 6.3 Cu–S (2.30 Å) and 6.3 Tl–S (2.60 Å) bonds per nm², for the two new faces together.", "The slab's two sides end in the same planes, but their atoms may lie differently, so its energy and stress are their means, and any pair of numbers has one for each.", "The slab is bare and stoichiometric. A learned potential (PET-OMat) chose its cut and starting positions, from which r²SCAN relaxed it, with its middle held. A reconstruction may have been missed, and no other thickness was tried.", "The values leave out spin–orbit coupling.", "The remaining notes are on the crystal's structure and ground state.", "r²SCAN puts Cu's and Ag's filled d levels too high, so such a compound's gap is typically 0.6 to 1.1 eV too narrow, and can close."], "caution": "Some of these results are doubtful; see the notes after them.", "structure": {"cell": {"a": 5.626, "c": 11.261}, "sites": [["Tl", "4a", 0, 0, 0], ["Cu", "4b", 0, 0, 0.5], ["S", "8d", 0.2966, 0.25, 0.125]], "relaxed_in": "r²SCAN", "starting_structure": "a measured one from the Crystallography Open Database", "slab": {"atoms": 48, "thickness_A": 16.9, "surface_cell": {"a": 7.96, "b": 7.96, "gamma": 90.0}}}, "values": {"mean_surface_energy_J_per_m2": 0.49, "work_function_eV": [4.03, 5.05], "mean_tensile_surface_stress_averaged_over_directions_N_per_m": 0.5, "outer_atoms_move_out_from_slab_middle_A": [{"Tl": 0.71, "Cu": -1.16}, {"Tl": 0.37, "Cu": -1.42}]}, "ground_state": {"method": "r²SCAN", "program": "dft", "energy_above_hull_meV_per_atom": 1, "magnetic_order": "none"}, "notes_on_the_results": {"notes": ["Relaxing forms new S–S bonds of 2.10 Å.", "It moves Cu atoms by up to 1.4 Å, so the values are of a face that has rearranged, and may no longer end as it was cut.", "Another cut of this face gives 0.41 J/m², as the mean of its two sides."]}, "run_times": {"this_property": ["The learned potential PET-OMat, first guess at the structure, which DFT may not use (8 atoms): 9 s on 4 vCPUs (AMD EPYC).", "The learned potential PET-OMat, screening and relaxations of candidate slabs, 4 runs (at most 112 atoms): from 29 s (1 face) to 6.5 min (13 faces) on 16 vCPUs, summing to 9.2 min.", "r²SCAN relaxation in a fixed cell, 5 runs (cell with vacuum): from 43 s (24 atoms, 36 k-points, 5 steps) to 3.0 min (48 atoms, 21 k-points, 7 steps) on 16 vCPUs, summing to 10 min.", "r²SCAN single point, 7 runs: from 31 s (24 atoms, 64 k-points, cell with vacuum) to 3.7 min (48 atoms, 50 k-points, cell with vacuum) on 16 vCPUs, summing to 13 min.", "r²SCAN single point, 2 runs (8 atoms): 1.8 min (1,088 k-points) and 1.8 min (1,200 k-points) on 4 vCPUs (Intel Xeon).", "r²SCAN single point with band energies (48 atoms, 50 k-points, bands at 18 k-points, cell with vacuum): 1.7 min on 16 vCPUs (Intel Xeon).", "Together these used 9.4 vCPU-hours.", "These runs were for 5 cuts of its faces together."]}}